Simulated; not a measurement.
{"formula": "Ba3Cu2Fe2O5Se2", "space_group": "I4/mmm", "property": "magnetocrystalline anisotropy and orbital moments", "method": {"name": "r²SCAN with spin–orbit coupling, in the projected form, by second variation", "program": "dft", "known_error": "On insulators with first-row d³ or high-spin d⁵ ions in our tests, it missed the measured anisotropy by up to 0.35 meV per magnetic atom. On eight of those in the DFT code, second variation missed by up to 0.13 meV, which was half of that crystal's measured value, and gave the wrong sign for one with a tiny anisotropy. r²SCAN has no unique form for spins that can tilt. On 60 random magnets with small cells, in the DFT code but with older PAW data and coarser k-meshes, the spin–orbit part in its multicollinear form, which we trust less, differed from the projected form's by a median of 21%, and had the other sign for 6. In the projected form, second variation came within 10% of self-consistent runs for 56 of the 58 of those that had both."}, "notes": ["The anisotropy is for 0 K, and includes the dipolar energy. We haven't tested the orbital moments against measurements.", "The remaining notes are on the crystal's structure and ground state.", "r²SCAN can choose the wrong magnetic order, or give one to a crystal that really has none."], "caution": "Some of these results are doubtful; see the notes after them.", "values": {"anisotropy_constant_MJ_per_m3": -0.26, "anisotropy_energy_meV_per_magnetic_atom": -0.19, "easy_plane_at_right_angles_to": "c", "direction_is_clear_of_the_known_error": false, "orbital_moments_μB": {"spins along c": {"Fe": 0.02}, "spins along [110]": {"Fe": 0.021}}}, "structure": {"cell": {"a": 4.025, "c": 28.463}, "sites": [["Ba", "2a", 0, 0, 0], ["Ba", "4e", 0, 0, 0.1387], ["Cu", "4d", 0, 0.5, 0.25], ["Fe", "4e", 0, 0, 0.434], ["O", "2b", 0, 0, 0.5], ["O", "8g", 0, 0.5, 0.076], ["Se", "4e", 0, 0, 0.3017]], "relaxed_in": "r²SCAN", "starting_structure": "a calculated one from the Open Quantum Materials Database"}, "ground_state": {"method": "r²SCAN", "program": "dft", "energy_above_hull_meV_per_atom": 9, "magnetic_order": "antiferromagnetic"}, "notes_on_the_results": {"notes": ["In the calculated order, spins are opposed in all of the Fe–Fe pairs at 3.76 Å and in all at 4.02 Å. The real crystal's pattern can be another.", "Spin–orbit coupling is added to the collinear state by second variation. In r²SCAN the spin moments within atomic spheres are Fe ±3.59 μB. Without spin–orbit coupling, and on a rough k-mesh, the gap is about 0.2 eV.", "The spins come out lying in the plane at right angles to c. Along c they cost 0.187 meV per magnetic atom more, so K = −0.260 MJ/m³. In our tests on insulators semilocal functionals have missed by as much as this K, so which direction is easiest is in some doubt. The order has less symmetry than the crystal, and this is for the domain whose spins are reversed by the shortest step along [1 −1 1] and kept by that along [111].", "In meV per magnetic atom, the energy along [110] less that along c is made of −0.196 from spin–orbit coupling in second variation and +0.009 from the dipolar fields between the atoms (without a sample's shape). Half the change in each element's spin–orbit energy is Ba −0.018, Cu +0.002, Fe −0.189, O +0.012, Se −0.005. That splits what two elements cause together equally between them, and would add up to the first part if second order were exact.", "Orbital moments are means over a site's atoms, projected on orthogonalised (Löwdin) atomic orbitals, in second variation, and positive where parallel to the atom's spin.", "The dipolar part is summed over the spin density of the run without spin–orbit coupling. It leaves out each atom's field on itself, taking an atom to be all the points that lie nearest to it. With touching spheres as the atoms, it would be +0.018 meV per magnetic atom, in place of +0.009.", "In its projected form, r²SCAN sees the spin density only along the direction that is being tested, so a tilt of the spins away from that direction has no exchange field.", "The finest k-mesh has 240 points, with a smearing of 0.05 eV. The directions are compared by their free energies at that smearing. The PAW data and the cutoff, of 594 eV, are the defaults of the DFT code.", "The remaining notes are on the crystal's structure and ground state.", "Without a U, the gap in r²SCAN of a compound with moments on an open d shell can be several times too narrow."]}, "run_times": {"this_property": ["r²SCAN single point (28 atoms, 30 k-points, spin-polarised): 34 s on 8 vCPUs (Intel Xeon).", "NumPy and SciPy, dipolar sum over the spin density: 25 s on 8 vCPUs (Intel Xeon).", "r²SCAN single point with force-theorem magnetic anisotropy, continued from the converged state, 2 runs (28 atoms, 30 k-points, spin-polarised): 1.7 min and 4.4 min (240-point k-mesh for the non-self-consistent bands) on 8 vCPUs (Intel Xeon).", "Together these used 57 vCPU-minutes."]}}